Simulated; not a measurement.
{"material": "Mn₃NiN on Si(110)", "family": "metallic compounds on silicon and germanium", "design": {"semiconductor": "Si", "face": "(110)", "contact": "Mn3NiN"}, "method": "Our DFT code. The contact is strained by up to 7% to fit the semiconductor's face, in up to eight orientations. For each, the learned potential PET-MAD searches where the two crystals end and how their outer atoms lie. Cells are ranked by its interface energy plus its energy for straining 1 nm of the contact. The lowest four, of those within 0.4 J/m² of the lowest, are relaxed in r²SCAN with PAW at 480 eV. Each alternates semiconductor and contact, with no vacuum and two interfaces, which are searched separately. Unless the face is polar, its barrier is the mean of the two. The electrostatic potential in the semiconductor's middle places the bulk's HSE06 band edges against r²SCAN's Fermi level, and the result is the mean over the cells. A cell's k-mesh is shifted to leave out the zone's centre and its other high-symmetry points, so that r²SCAN's narrow gap holds the Fermi level back less. VASP supplied the edges' small steps from the k-mesh to the true extrema, and the valence edge's rise by spin–orbit coupling.", "check_against_measurements": {"summary": "This method failed its comparison with measurements on such contacts. Against published barriers of 12 compound contacts on Si and Ge, half of them sputtered nitrides and most with one reading, it was 0.30 eV off (root mean square). The difference between two contacts was 0.36 eV off, which is worse than the 0.26 eV of predicting none, and had the right sign in only 7 of 18 pairs that differ by 0.2 eV or more. Three of the nitrides, including the worst miss, had an amorphous layer at the interface, which the calculation lacks, but it fails without them too. SiGe and interface energies are unchecked. So these values are this method's, and aren't known to be a real contact's.", "properties": {}}, "no_result": "1 of its 1 cells gave no result, as their electrons didn't reach self-consistency, their distances or energies were impossible, or their runs were lost.", "run_times": ["structure search with the learned potential PET-MAD, 3 runs (100 to 166 atoms): 670 to 822 s each on 16 vCPUs (AMD EPYC, Intel Xeon)."]}